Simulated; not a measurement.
{"formula": "TlInSe2", "space_group": "I4/mcm", "property": "an insulator's quasiparticle gap, as photoemission measures it", "method": {"name": "G₀W₀, starting from the crystal as relaxed in r²SCAN+rVV10", "program": "dft", "settings": {"start": "PBE"}, "as_run": ["G₀W₀ from PBE, by the DFT code, on the structure that r²SCAN+rVV10 relaxed in the DFT code, with the screening's full dependence on frequency and without spin–orbit coupling or phonons."], "by_quantity": ["band gap, least direct gap: G₀W₀ from PBE"], "in_general": "One step of many-body perturbation theory corrects a starting functional's band edges for screened exchange and correlation. Excitons, phonons and spin–orbit coupling, which usually lower absorption edges, are left out. Started from r²SCAN it averaged 0.1 eV above 24 simple solids' measured gaps, and started from HSE06 0.3, scattering by 0.2. From r²SCAN, shallow filled d levels left gaps too narrow, by 1.4 eV in CuCl and 0.5 in ZnO, probably partly because our basis is incomplete. The DFT code calculates the quasiparticle levels. Our own scripts extrapolate them in plane waves and k-points, interpolate the corrections onto the crystal's denser bands, and for heavy atoms may estimate spin–orbit coupling from its effect in r²SCAN.", "caveats": ["One step of GW depends on its start. From PBE it usually leaves gaps too narrow, most with shallow filled d levels, or where it more than doubles PBE's gap."]}, "notes": ["G₀W₀ from PBE, by the DFT code, on the structure that r²SCAN+rVV10 relaxed in the DFT code, with the screening's full dependence on frequency and without spin–orbit coupling or phonons."], "structure": {"cell": {"a": 8.06, "c": 6.859}, "sites": [["Tl", "4a", 0, 0, 0.25], ["In", "4b", 0, 0.5, 0.25], ["Se", "8h", 0.1736, 0.6736, 0]], "relaxed_in": "r²SCAN+rVV10", "starting_structure": "a measured one from the Crystallography Open Database"}, "values": {"band_gap_by_G₀W₀_from_PBE_in_eV": 1.36, "least_direct_gap_by_G₀W₀_from_PBE_in_eV": 1.36, "excess_of_the_least_direct_gap_over_the_band_gap_by_G₀W₀_from_PBE_in_eV": 0}, "notes_on_the_results": {"notes": ["Band gap by G₀W₀: 1.36 eV, direct, at the zone-boundary point k = (1, 0, 0). Here k is in the reciprocal axes of the conventional cell.", "In PBE, G₀W₀'s two edge states lie 0.58 eV apart. With bare exact exchange in place of PBE's exchange and correlation they would lie 5.4 eV apart, so screening takes back 4.0 eV. The quasiparticles' weights Z are 0.76 at the top and 0.80 at the bottom.", "Convergence: 64 k-points, with the screening and the empty bands cut off at 100 eV, give an unconverged 1.14 eV. Extrapolating the mesh, from 32 and 64 points, changes that by −0.03 eV. Extrapolating the basis, by runs with harder PAW files and cutoffs of up to 260 eV on a coarser mesh, and by a remainder that is fitted to higher cutoffs in small cells, changes it by +0.25 eV. The numerical error is about ±0.07 eV, mostly from the basis.", "Spin–orbit coupling narrows r²SCAN's gap by 0.22 eV."], "on_the_method": {"caveats": ["The numerical error is about ±0.07 eV, mostly from the basis."], "uncertainty_of_the_calculation": {"band gap": "0.07 eV"}}}, "run_times": {"this_calculation": ["G₀W₀@PBE quasiparticle energies with their ground state, 4 runs (8 atoms): from 26 s (4 k-points, 564 bands, 100 eV screening cutoff) to 2.4 min (32 k-points, 564 bands, 100 eV screening cutoff) on 4 vCPUs (AMD EPYC), summing to 5.8 min.", "G₀W₀@PBE quasiparticle energies with their ground state, 2 runs (8 atoms): 5.6 min (4 k-points, 2,195 bands, 260 eV screening cutoff) and 11 min (4×4×4 k-mesh, 564 bands, 100 eV screening cutoff) on 16 vCPUs (Intel Xeon).", "r²SCAN single point, 2 runs (8 atoms): 8 s (45 k-points) and 11 s (192 k-points) on 4 vCPUs (Intel Xeon).", "r²SCAN single point with band energies, 2 runs (8 atoms, 5×5×5 k-mesh): 7 s (bands at 3 k-points) and 16 s (bands at 59 k-points) on 4 vCPUs (Intel Xeon).", "r²SCAN+SOC single point with band energies (8 atoms, 4×4×4 k-mesh, with a search for the band edges over many further k-points): 42 s on 16 vCPUs (AMD EPYC).", "Together these used 5.1 vCPU-hours."]}}